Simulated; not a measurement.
{"formula": "GeSi", "crystal": "ordered SiGe", "space_group": "F-43m", "property": "how much a point defect lowers the lattice thermal conductivity", "of": {"defect": "Fe between the atoms", "charge": 1, "unpaired_electrons": 3, "masses_amu": {"Fe": 55.8}, "1e20_per_cm3_as_percent_of_the_atoms": 0.21}, "series": ["Defects between the atoms in ordered SiGe, at a charge of +1, as scatterers of heat", "Fe between the atoms in ordered SiGe, at each charge, as a scatterer of heat", "Fe between the atoms in different crystals, at a charge of +1, as a scatterer of heat"], "method": {"programs": "VASP 6.6.1 for the forces, phono3py 4.13 for three-phonon scattering and the Boltzmann equation, FourPhonon 1.3 for four-phonon scattering, and our own scripts for the sum over the three lowest branches, isotope scattering (by Tamura's formula), relaxations, force constants and T-matrix", "steps": ["The defect's spin and starting structure were taken from a separate search of ours in VASP, among several structures. By that search's energies in r²SCAN, set against HSE06's band edges, this is its stable charge for Fermi levels from 0 to 0.33 eV above the valence-band top, in a gap of 1.09 eV.", "It was relaxed in r²SCAN in supercells of 64 and 216 sites, and from r²SCAN's structure in HSE06 and in PBEsol in 64, each at that method's own lattice constants, in a uniform background charge, with its spin held. Since one k-point can distort a defect in the small supercell, r²SCAN relaxed it there with 4 symmetric ones, and the force that one alone then leaves was taken out of the other two methods' relaxations. Its distances and stretching constants are given for the large supercell in r²SCAN, and for the small one in the other two.", "In each of those, force constants were calculated for the guest and its first neighbours, and for any far-moved or spin-bearing atoms and their neighbours, by moves of ±0.02 Å, with symmetry used for equivalent atoms. HSE06 and PBEsol take the change from the small supercell to the large one from r²SCAN. Further out, to about 11 Å, the change in the force constants comes from the defect's strain and the pure crystal's third-order constants.", "Each phonon's rate of scattering is the T-matrix's, which holds to all orders for one defect in an endless crystal (after Mingo and others, 2010). It's averaged over the defect's orientations, multiplied by the concentration, and added to the phonon's other rates. A rate that is given for a frequency is a weighted mean over the phonons within about 12% of it, each scaled to it as the fourth power (or within about 20% and as the square, for the pure crystal's). So near a sharp resonance it can be far from the rate at that very frequency. Mass and bonds interfere, so their separate parts don't add up to the whole. A resonance here is a frequency at which one scattering channel's phase shift rises through an odd multiple of π/2, where that channel scatters as strongly as it can. It may be sharp or very broad, and is counted only if the shift goes on by at least 0.1π before it falls back. The shifts are found with the crystal's spectrum smoothed over about 0.2% of its highest frequency, so a resonance that needs a sharper feature of that spectrum, such as a flat band's edge, isn't counted. In 200 tests on coarser grids of frequencies and wavevectors, 96% gave the same result within 3%. In the others the lowest resonance moved by up to 60%, or was found on only one grid.", "The pure crystal was relaxed in each method, at 0 K and with no thermal expansion. HSE06's was relaxed in r²SCAN with the hybrid's change in the forces and stress added, as found in a supercell of 64 atoms.", "Its harmonic force constants come from moving each atom by ±0.02 Å, in r²SCAN in a supercell of 216 atoms. HSE06's and PBEsol's are those, plus the method's own difference from r²SCAN in 64 atoms. Each supercell has one k-point, away from Γ, and a cutoff of 420 eV. The host's Ge has its d shell in the PAW core. The dipoles' long-range part has VASP's Born charges in PBEsol, and the electronic permittivity in r²SCAN from our DFT code.", "Its third- and fourth-order constants were fitted to the forces in small, randomly shaken supercells, in r²SCAN and in PBEsol. HSE06 has no fit of its own. It takes r²SCAN's, with the third order multiplied by 1.01, the ratio of the two methods' cubic forces in one shaken supercell.", "The conductivity is the lattice's alone, with three-phonon, four-phonon and natural isotope scattering, and is a mean over directions unless one is named. Relaxation times were summed over a mesh of 29,791 wavevectors, except in the three lowest branches, which our own script summed over 6,000 distinct ones that crowd towards Γ. There the three- and four-phonon rates are interpolated, with the three-phonon ones near Γ calculated on meshes two and four times as fine. For longer waves than were calculated, both are taken to fall as the square of the frequency. What the full solution of the Boltzmann equation adds to the relaxation times' result was taken from a mesh of 9,261 wavevectors, and the tunnelling between branches was added."], "known_error": "This method missed our pass mark against measurements at 300 K. For 11 impurities that give few free carriers, r²SCAN's added thermal resistivity is typically off by a factor of 1.6, either way, where the mark was 1.5. The worst three are off by 2.5 to 3, and the conductivity itself typically by 22%. Of 21 pairs of their samples that differ clearly, 15 are in the right order. A twelfth impurity gave no result. No interstitial is in that check. It's much worse for dopants that give free carriers. For five in Si, 3C-SiC and GaN, the measured added resistivity is typically four times r²SCAN's, and can be far more, probably because the carriers' own scattering is left out. So these values aren't those of a crystal with that many free carriers. The change in the force constants is cut off beyond the nearest atoms, in every method alike. Against r²SCAN's own forces for a frozen sound wave, on ten dopants, that put the bonds' part of the scattering off by about 10% in the middle of the acoustic band, and by a typical factor of 1.5 (2.7 at worst) at the lowest frequencies tested, either way. Against published calculations of 12 defects, r²SCAN's added resistivity is within 40% for nine. For three shallow dopants it's about two to four times smaller than theirs, which we haven't explained."}, "results": {"r²SCAN": {"mean_conductivity_at_300_K_without_free_carriers_W_per_m_K": {"pure": 128, "1e17 per cm³": 127, "1e18 per cm³": 124, "1e19 per cm³": 103, "1e20 per cm³": 57.0, "1e21 per cm³": 24.2}, "defects_per_cm3_that_lower_it_by": {"a tenth": 3.7e+18, "half": 7.1e+19}, "with_1e20_defects_per_cm3": {"fall_at_300_K_percent": 55, "added_thermal_resistivity_at_300_K_m_K_per_kW": 9.7, "conductivity_at_300_K_with_part_of_the_scattering_W_per_m_K": {"the change of the bonds alone, as if the guest had no mass": 77.7}, "other_conductivities_W_per_m_K": {"at 200 K": {"pure": 194, "with_defects": 81.9}, "at 400 K": {"pure": 95.0, "with_defects": 45.6}, "at 600 K": {"pure": 61.1, "with_defects": 33.6}, "with boundaries that limit free paths to 20 nm, at 300 K": {"pure": 10.5, "with_defects": 8.18}, "with boundaries that limit free paths to 100 nm, at 300 K": {"pure": 29.5, "with_defects": 17.3}, "with boundaries that limit free paths to 1000 nm, at 300 K": {"pure": 73.1, "with_defects": 31.4}}, "below_which_half_of_the_heat_is_carried_by_relaxation_times_at_300_K": {"frequency_THz": {"pure": 2.1}, "free_path_nm": {"pure": 780}}, "mean_scattering_rates_of_phonons_at_300_K_per_ns": {"0.5 THz": {"in_the_pure_crystal": 0.74}, "1 THz": {"in_the_pure_crystal": 1.9}, "1.5 THz": {"in_the_pure_crystal": 2.6}, "2 THz": {"in_the_pure_crystal": 4.0}, "3 THz": {"in_the_pure_crystal": 22}, "4 THz": {"in_the_pure_crystal": 33}}}, "lowest_resonance": {"frequency_THz": 2.0}, "the_guest's_neighbours": [{"to": "3 Si", "distance_Å": 2.44, "stretching_constant_eV_per_Å2": 3.0}, {"to": "1 Si", "distance_Å": 2.47, "stretching_constant_eV_per_Å2": 3.3}, {"to": "3 Ge", "distance_Å": 2.76, "stretching_constant_eV_per_Å2": 1.1}, {"to": "3 Ge", "distance_Å": 2.86, "stretching_constant_eV_per_Å2": 1.2}], "principal_stiffnesses_against_moving_that_atom_alone_eV_per_Å2": {"Fe": [3.8, 3.9, 6.9]}}, "HSE06": {"no_result": "The electrons didn't reach self-consistency in HSE06 by any of the solvers that were tried. "}, "PBEsol": {"no_result": "Set in the endless crystal, the defect's force constants in PBEsol leave one distortion unstable, though the supercell showed no clear instability. So it lies too near an instability for harmonic scattering rates."}}, "structure": {"host": {"cell_in_Å": {"r²SCAN": {"a": 5.553}, "HSE06": {"a": 5.546}, "PBEsol": {"a": 5.56}}, "sites_in_r²SCAN": [["Ge", "4a", 0.0, 0.0, 0.0], ["Si", "4c", 0.25, 0.25, 0.25]], "starting_structure": "a calculated one from the Materials Project"}, "the_guest's_place_in_r²SCAN_as_fractions_of_the_cell": [0.995, 0.005, 0.505], "nearby_atoms_in_r²SCAN_in_Å_from_the_guest_with_x_along_a_and_y_in_the_plane_of_a_and_b": [["Fe", 0.0, 0.0, 0.0], ["Si", 1.44, -1.44, 1.35], ["Si", -1.34, -1.44, -1.44], ["Si", 1.44, 1.35, -1.44], ["Si", -1.42, 1.44, 1.42], ["Ge", 0.01, -0.01, 2.76], ["Ge", -2.76, -0.01, -0.01], ["Ge", 0.01, 2.77, -0.01], ["Ge", 0.04, -2.86, -0.04], ["Ge", 2.86, -0.03, -0.03], ["Ge", 0.03, -0.03, -2.86]]}, "notes": {"on all the methods": ["These values are for this defect alone, spread at random, with no clusters or precipitates. The higher concentrations may be far more than the crystal can dissolve.", "A charged defect comes with free carriers or with other defects that balance its charge, and their own scattering is left out, as is any heat that carriers conduct. For a shallow dopant, the free carriers can scatter more than the dopant does.", "Scattering by the defect's spin, or by its hopping between equivalent distortions, is left out.", "In r²SCAN the defect has less symmetry in the small supercell than in the large one. So where HSE06 and PBEsol split neighbours or stiffnesses that are alike in r²SCAN, that's probably their small supercell's doing.", "Spin–orbit coupling is left out.", "In r²SCAN, the added resistivity at 1e20 per cm³ changes by 1.2% without the finest mesh of wavevectors, by relaxation times.", "The real material's atoms are disordered, which scatters phonons strongly. This ordered model conducts much better, so a defect lowers its conductivity by a larger share.", "The pure crystal's own force constants and scattering rates were calculated once beforehand, in 105 core-hours, which the runs below leave out.", "VASP prints its BRMIX warning once in a charged cell's first, rough run, since that starts from neutral atoms' density. That one is harmless."]}, "run_times": ["r²SCAN relaxation in VASP, 3 runs (65 to 217 atoms): 1,259 to 3,649 s each on 32 vCPUs (AMD EPYC, Intel Xeon).", "r²SCAN relaxation in VASP (65 atoms): 176 s on 16 vCPUs (Intel Xeon).", "r²SCAN force constants in VASP, 2 runs (65 atoms): 1,538 to 3,731 s each on 16 vCPUs (AMD EPYC, Intel Xeon).", "the change in the force constants, and the supercell's stability, 3 runs: 1 to 2 s each on 4 vCPUs (AMD EPYC, Intel Xeon).", "r²SCAN force constants in VASP, 8 runs (217 atoms): 3,596 to 8,360 s each on 32 vCPUs (AMD EPYC, Intel Xeon).", "the T-matrix, and the Boltzmann equation in phono3py: 290 s on 16 vCPUs (Intel Xeon).", "the scattering's phase shifts, for any resonances: 96 s on 16 vCPUs (Intel Xeon).", "HSE06 relaxation in VASP, 2 runs (65 atoms): 5,325 to 5,354 s each on 16 vCPUs (Intel Xeon).", "a relaxation in VASP, with no result: 7,863 s on 16 vCPUs (Intel Xeon).", "PBEsol relaxation in VASP (65 atoms): 287 s on 16 vCPUs (Intel Xeon).", "PBEsol force constants in VASP (65 atoms): 1,070 s on 16 vCPUs (AMD EPYC).", "the T-matrix, and the Boltzmann equation in phono3py, with no result: 26 s on 16 vCPUs (AMD EPYC)."]}